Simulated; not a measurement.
{"formula": "Ba5V5O14", "space_group": "C2", "property": "magnetic ordering temperature, exchange couplings and magnons", "method": {"name": "r²SCAN+U (U = 1 eV on V) fit to collinear orders' energies, with a classical Monte Carlo", "program": "The DFT code and UppASD 6.0.2", "known_error": "On oxides and fluorides with a U it was mostly too low, and came within a quarter of the measured ordering temperature for 7 of 9 in our first test but only 1 of 11 in a second, where it gave 0.1 to 2 times the measured one, and it was far too high for a ferromagnetic iodide."}, "notes": ["These values belong to the calculated collinear order, which may well not be the real one, and another order would have others.", "The couplings are from the energies of collinear orders, with the relaxed crystal held. 24 runs were made, in cells of up to 48 atoms. The k-meshes have 32 to 50 points.", "The Curie–Weiss temperature is much rougher than an ordering temperature, and can have the wrong sign where couplings compete.", "A coupling's neighbours are the number of such pairs that an atom of its first site has, on average.", "With a U the couplings and magnons may still be too strong. Classical spins order too low, which can hide that in the temperature.", "An element's sites are numbered as they come in the structure.", "The remaining notes are on the crystal's structure and ground state.", "In our tests on oxides, the gap in r²SCAN with a U missed measured ones by 0.5 eV on average, and was about as often too wide as too narrow.", "r²SCAN+U can choose the wrong magnetic order, or give one to a crystal that really has none."], "caution": "Some of these results are doubtful; see the notes after them.", "values": {"curie_temperature_K": null, "mean_field_temperature_K": 221, "curie_weiss_temperature_K": 155, "model_keeps_the_order": null, "magnon_bandwidth_meV": null, "mean_spins_with_what_they_induce_μB": {"V1": 1.0, "V2": 2.0, "V3": 1.0}, "chief_couplings": [{"pair": "V1–V2", "distance_Å": 2.56, "neighbours": 2, "J_meV": 31.5}, {"pair": "V2–V3", "distance_Å": 3.83, "neighbours": 1, "J_meV": 25.4}, {"pair": "V2–V3", "distance_Å": 3.83, "neighbours": 1, "J_meV": 22.3}, {"pair": "V2–V3", "distance_Å": 3.85, "neighbours": 1, "J_meV": 2.6}, {"pair": "V2–V2", "distance_Å": 5.11, "neighbours": 1, "J_meV": -19.9}, {"pair": "V2–V2", "distance_Å": 5.78, "neighbours": 2, "J_meV": -2.9}, {"pair": "V1–V3", "distance_Å": 5.53, "neighbours": 2, "J_meV": 2.3}, {"pair": "V1–V1", "distance_Å": 5.78, "neighbours": 4, "J_meV": 2.6}, {"pair": "V3–V3", "distance_Å": 5.78, "neighbours": 2, "J_meV": -7.1}]}, "structure": {"cell": {"a": 10.009, "b": 5.782, "c": 12.004, "beta": 90.45}, "sites": [["Ba", "2a", 0, 0, 0], ["Ba", "4c", 0.1674, 0.5317, 0.7672], ["Ba", "4c", 0.1662, 0.5331, 0.4243], ["V", "2b", 0, 0.0288, 0.5], ["V", "4c", -0.0003, 0.0315, 0.7129], ["V", "4c", 0.1671, 0.5338, 0.1298], ["O", "4c", 0.0732, 0.2586, 0.6034], ["O", "4c", 0.0791, 0.8087, 0.599], ["O", "4c", 0.0841, 0.2816, 0.1795], ["O", "4c", 0.0826, 0.7762, 0.1972], ["O", "4c", 0.1514, 0.0359, 0.3942], ["O", "4c", 0.1659, 0.0356, 0.8075], ["O", "4c", 0.1712, 0.6029, 0.9914]], "relaxed_in": "r²SCAN+U (U = 1 eV on V)", "starting_structure": "a calculated one from the Materials Project"}, "ground_state": {"method": "r²SCAN+U", "program": "dft", "energy_above_hull_meV_per_atom": 1, "magnetic_order": "ferromagnetic", "kind_of_order_is_decided_in_this_method": false}, "notes_on_the_results": {"notes": ["They are fitted to E = −Σ J e·e over pairs of unit vectors, so a positive J favours parallel spins. There are 16 couplings, out to 5.8 Å, which take in those of longer bonds. Of the couplings, 7 are too small to tell from none, and taken as none. The fit has no separate term for 2 bonds within that reach, the shortest at 5.78 Å, so their couplings are either missing or taken in by others. The fit misses the energies by 0.77 meV per spin, where those energies span 66 meV per spin. So large a misfit could hide weak couplings that matter, so the results are rough.", "All of one atom's couplings add up to: V1 +78.0, V2 +56.2, V3 +38.5 meV.", "Cooled in UppASD, the model ends in a spiral or canted state, 0.18 meV per spin below this order. That gain is 0.7% of the cooled state's energy. In that state the V1–V2 pairs at 2.56 Å that are parallel in this order have a mean cosine of +0.85, and the V2–V2 pairs at 5.11 Å that are parallel in this order have a mean cosine of +0.44. The gain is under twice what the fit misses its own energies by, so it doesn't show which state is really lower.", "In a classical Monte Carlo (UppASD) the cooled state orders at 49 K, against 221 K in mean field. Since that state isn't the collinear order that was calculated, only the mean-field figure, which is nearly the same for both, is given as a value. In one direction its order has next to no stiffness, since its layers or chains are hardly coupled or since couplings cancel, and a lone layer or chain of such spins never quite orders. So the Monte Carlo's figure is only an estimate: the temperature at which the order spreads across the finite sample that was simulated, or across one of its layers. Whether and where the real crystal orders would depend on its anisotropy and on quantum fluctuations, which are left out.", "With the same couplings, quantum spins that all had one S would have mean-field and Curie–Weiss temperatures (S + 1)/S times as large as these classical ones. But the model's moments differ in size, and if the real spins do too, no such factor holds.", "The remaining notes are on the crystal's structure and ground state.", "The lowest calculated mixture of competing phases rests on the fitted energy of V, with which that metal's compounds are usually off by 0.1 eV for each of its atoms, and seldom by over 0.3. Alloys and other metal-rich compounds of V are left out in r²SCAN+U, and one of them might lower the mixture.", "The magnetic order is undecided, since the lowest states are too close to rank with confidence.", "The gap depends on the order: in r²SCAN+U and on the same k-points, another state, with opposed spins and no net moment, has a gap that is 0.06 eV wider."]}, "run_times": {"this_property": ["r²SCAN+U single point, 24 runs (spin-polarised): from 21 s (24 atoms, 50 k-points) to 5.6 min (48 atoms, 36 k-points) on 16 vCPUs (AMD EPYC), summing to 31 min.", "UppASD, classical Heisenberg Monte Carlo temperature scan with the model's ground state (5 spins and 17 couplings per cell, supercells of some thousands of spins): 82 s on 16 vCPUs (AMD EPYC).", "Together these used 8.6 vCPU-hours."]}}